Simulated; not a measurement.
{"formula": "Ba2MgReO6", "space_group": "Fm-3m", "property": "surface energy and work function", "of": {"face": "(1 0 0)", "termination": "half a plane of Ba, with O at 0.09 Å beneath it as cut"}, "method": {"name": "r²SCAN on a slab", "program": "dft", "known_error": "In our r²SCAN tests on four faces of Fe and Ni, work functions were 0.25 to 1.0 eV too low, and Fe's mean surface energy matched measurement; other magnets' are untested."}, "notes": ["The slab was started in the crystal's magnetic order, and no other was tried at the face.", "The surface stress is rough: in our test on one face of a metal, it went from 0.8 to 1.9 N/m with the mesh and the thickness.", "The moments are sizes, for each element's outermost atoms, however deep those lie. Each is within a sphere whose radius is about 0.4 of its atom's shortest bond, so a change in that bond at the face changes the value by that alone.", "The cut leaves half of one plane on each side, and a face that ends in a whole plane can have very different values.", "The cut breaks 36.7 Ba–O (2.86 Å) and 6.1 Mg–O (2.12 Å) bonds per nm², for the two new faces together.", "The slab is bare and stoichiometric. A learned potential (PET-OMat) chose its cut and starting positions, from which r²SCAN relaxed it. A reconstruction may have been missed, and no other thickness was tried.", "The values leave out spin–orbit coupling.", "The remaining notes are on the crystal's structure and ground state.", "Without a U, r²SCAN can turn an insulating oxide or halide with moments into a metal.", "The magnetic orders were compared without spin–orbit coupling, which is strong on Re, and can change which is lowest.", "r²SCAN can give a metal moments that are too large, or that the real one lacks, and can choose the wrong order."], "caution": "The crystal's structure or ground state is in some doubt; see the notes after the results.", "structure": {"cell": {"a": 8.084}, "sites": [["Ba", "8c", 0.25, 0.25, 0.25], ["Mg", "4a", 0, 0, 0], ["Re", "4b", 0.5, 0.5, 0.5], ["O", "24e", 0.2616, 0, 0]], "relaxed_in": "r²SCAN", "starting_structure": "a measured one from the Crystallography Open Database", "slab": {"atoms": 30, "thickness_A": 12.1, "surface_cell": {"a": 5.72, "b": 5.72, "gamma": 90.0}}}, "values": {"surface_energy_J_per_m2": 1.24, "work_function_eV": 1.36, "tensile_surface_stress_averaged_over_directions_N_per_m": 1.7, "outer_atoms_move_out_from_slab_middle_A": {"Ba": -0.25}, "moment_within_spheres_of_topmost_atoms_μB": {"Re": 0.36}, "their_moment_within_spheres_in_the_crystal_μB": {"Re": 0.47}}, "ground_state": {"method": "r²SCAN", "program": "dft", "energy_above_hull_meV_per_atom": 0, "magnetic_order": "ferromagnetic"}, "notes_on_the_results": {"notes": ["Another cut of this face gives 1.23 J/m², as the mean of its two sides.", "The remaining notes are on the crystal's structure and ground state.", "The Re ions lie on a symmetry axis and, by a rough count from the net moment, may have their d level partly filled. Uniform strains that split it led to no clearly lower state, but no run started from a Jahn–Teller distortion that alternates from ion to ion. So r²SCAN could have missed a gap that needs such a distortion, or an order of the orbitals or charges."]}, "run_times": {"this_property": ["The learned potential PET-OMat, first guess at the structure, which DFT may not use (10 atoms): 10 s on 4 vCPUs (AMD EPYC).", "The learned potential PET-OMat, screening and relaxations of candidate slabs, 3 runs (at most 96 atoms): from 63 s (1 face) to 3.5 min (7 faces) on 16 vCPUs, summing to 7.2 min.", "r²SCAN relaxation in a fixed cell, 5 runs (spin-polarised, cell with vacuum): from 44 s (30 atoms, 49 k-points, 7 steps) to 2.8 min (60 atoms, 28 k-points, 9 steps) on 16 vCPUs (AMD EPYC), summing to 7.3 min.", "r²SCAN single point, 8 runs (spin-polarised): from 37 s (10 atoms, 1,700 k-points) to 2.3 min (20 atoms, 840 k-points) on 16 vCPUs (AMD EPYC), summing to 10 min.", "r²SCAN single point (10 atoms, 1,400 k-points, spin-polarised): 2.1 min on 4 vCPUs (AMD EPYC).", "Together these used 6.8 vCPU-hours.", "These runs were for 5 cuts of its faces together."]}}